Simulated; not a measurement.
{"formula": "La2Fe2Ni15", "space_group": "R-3m", "property": "Bader charges", "method": {"name": "r²SCAN, with Bader's analysis of the density", "program": "our DFT code", "known_error": "In our tests on over 100 crystals, our DFT code's and VASP's mean charges of an element differed by 0.01 e in the median, and by about 0.3 e at most, in perchlorates, where our DFT code's match a calculation with all the electrons."}, "notes": ["Sites are numbered by element in the order of the structure's list, and are given only where an element's atoms differ by 0.05 e or more.", "A Bader charge is not an oxidation state: in a salt it's usually smaller, and in an alloy it also counts how the atoms share the space.", "Our own script averages the atoms' charges, and gives any maximum of the density on a bond between two like atoms of a non-metal or metalloid to those atoms.", "Electrons between the atoms, as in an electride, count as an atom's unless the density has a maximum there.", "The remaining notes are on the crystal's structure and ground state.", "r²SCAN puts the magnetic metals Cr, Fe and Co too low in energy beside many of their compounds, so one that has been made can seem unstable, most of all where that element is among its competing phases.", "r²SCAN can give a metal moments that are too large, or that the real one lacks, and can choose the wrong order."], "structure": {"cell": {"a": 8.356, "c": 12.17}, "sites": [["La", "6c", 0, 0, 0.3448], ["Fe", "6c", 0, 0, 0.0935], ["Ni", "9d", 0.5, 0, 0.5], ["Ni", "18f", 0.2892, 0, 0], ["Ni", "18h", 0.1631, 0.8369, 0.1755]], "relaxed_in": "r²SCAN", "starting_structure": "a calculated one from the Alexandria database"}, "values": {"mean_charges_e": {"La": 1.47, "Fe": 0.43, "Ni": -0.25}, "charges_of_unlike_sites_e": {"Ni1": -0.26, "Ni2": -0.21, "Ni3": -0.29}, "mean_basin_volumes_Å3": {"La": 19.1, "Fe": 11.0, "Ni": 12.3}}, "ground_state": {"method": "r²SCAN", "program": "our DFT code", "energy_above_hull_meV_per_atom": 47, "magnetic_order": "ferromagnetic"}, "run_times": {"this_property": ["Our DFT code, r²SCAN single point with Bader charges (19 atoms, 400 k-points, spin-polarised): 2.1 min on 16 vCPUs (Intel Xeon)."]}}